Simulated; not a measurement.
{"formula": "TlBi(SO4)2", "space_group": "R-3", "property": "spin–orbit splittings at the band edges", "method": {"name": "r²SCAN with spin–orbit coupling", "program": "dft", "known_error": "In our tests on 11 semiconductors with no atom heavier than tellurium, r²SCAN's split-off energies were typically 5% under the measured ones (in Carrier and Wei, arXiv:cond-mat/0403409), while its gaps are usually too narrow, and its spin splittings have had only one test against measurement (Sakano et al., arXiv:1205.3005)."}, "notes": ["The bands, and so the gap, were made self-consistent with spin–orbit coupling, with no atom moved.", "The crystal has an inversion, which with time reversal keeps every level twofold, so no band's spins are split.", "Coordinates of k are in the reciprocal axes of the conventional cell.", "The remaining notes are on the crystal's structure and ground state.", "With spin–orbit coupling a gap in r²SCAN is usually too narrow, so it needn't be nearer the real one than the gap without."], "values": {"r²SCAN_gap_without_the_coupling_eV": 4.75, "r²SCAN_gap_with_the_coupling_eV": 3.6, "valence_top_at": "Γ", "conduction_bottom_at": "Γ", "valence_spin_splitting_meV": 0, "valence_spin_splitting_coefficient_α_eV_Å": 0, "conduction_spin_splitting_meV": 0, "conduction_spin_splitting_coefficient_α_eV_Å": 0}, "structure": {"cell": {"a": 5.114, "c": 24.603}, "sites": [["Tl", "3a", 0, 0, 0], ["Bi", "3b", 0, 0, 0.5], ["S", "6c", 0, 0, 0.2451], ["O", "6c", 0, 0, 0.304], ["O", "18f", -0.0066, 0.2705, 0.2237]], "relaxed_in": "r²SCAN", "starting_structure": "a calculated one from the Alexandria database"}, "ground_state": {"method": "r²SCAN", "program": "dft", "energy_above_hull_meV_per_atom": 20, "magnetic_order": "none"}, "notes_on_the_results": {"notes": ["Without the coupling, the conduction edge at the zone-boundary point k = (0, 0.5, 1) has three levels within 1.00 eV. With it, the second pair of levels there lies 1.52 eV higher than the first, and the third 2.25 eV higher. The closest fit to one threefold level has a split-off energy of 1.75 eV. That doesn't count as a value, since levels so far apart may be unrelated, and fit by chance.", "Without the coupling, the valence edge isn't a threefold level that lies clear of the other bands, so it gets no split-off energy.", "The remaining notes are on the crystal's structure and ground state.", "The crystal lies 20 meV per atom above another structure of this formula, in space group C2/c.", "Without spin–orbit coupling, a wide gap in r²SCAN of an oxide of Bi is typically within about 10% of the measured edge of absorption."]}, "run_times": {"this_property": ["r²SCAN+SOC single point with band energies (12 atoms, 49 k-points, with a search for the band edges over many further k-points): 6 s on 16 vCPUs (AMD EPYC)."]}}